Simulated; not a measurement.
{"formula": "As2Se3", "space_group": "Pnma", "property": "point defect", "of": {"defect": "interstitial As"}, "method": {"name": "r²SCAN+rVV10 supercell at one k-point, searched from several starting structures in PBEsol, corrected for its size, and set against HSE06's band edges", "program": "VASP 6.6.1, with our DFT code for the band edges and the permittivity, and pydefect 0.10.1 for the correction", "known_error": "This sort of defect wasn't checked systematically, but donors' levels deeper than 0.1 eV were 0.4 eV from measured ones on average, and anion vacancies' 0.6 eV; formation energies were 0.5 eV off for Schottky and Frenkel pairs, nearly all in halides, and a like calculation of neutral oxygen vacancies was 0.8 eV off."}, "notes": ["Charges from +3 to +1 were calculated, in a supercell of 60 atoms whose images lie 11.1 Å apart. There, at one mean-value k-point, away from Γ, VASP relaxed 14 defect structures with PBEsol, and then, with r²SCAN+rVV10, the best at each charge that the defect held. A relaxation stops, often at its first step in the second functional, once it is predicted to gain under 4 meV more in the first or 8 meV in the second, and that gain is counted. One that runs out of steps may have up to 50 meV left. The size correction (after Kumagai and Oba) uses a static permittivity of 10 to over 200 by axis.", "Only its likeliest places were calculated, so a lower one may have been missed. Only the nearest neighbours are listed, so longer bonds may be left out."], "caution": "Some of these results are doubtful; see the notes after them.", "structure": {"cell": {"a": 11.735, "b": 3.711, "c": 11.447}, "sites": [["As", "4c", 0.0521, 0.25, 0.1738], ["As", "4c", 0.3696, 0.25, 0.9599], ["Se", "4c", 0.0564, 0.25, 0.6239], ["Se", "4c", 0.2081, 0.25, 0.313], ["Se", "4c", 0.3675, 0.25, 0.5557]], "relaxed_in": "r²SCAN+rVV10", "starting_structure": "a calculated one from the Open Quantum Materials Database"}, "values": {"host_band_gap_eV": 1.28, "stable_charges": [3, 1], "further_charges_may_be_stable": true, "transition_levels": [{"charges": "+3/+1", "above_valence_band_eV": 0.86, "below_conduction_band_eV": 0.41}], "formation_energy_with_fermi_level_at_valence_band_top_eV": {"+3": -1.23, "+1": 0.49}, "formation_energy_with_fermi_level_in_mid_gap_eV": 0.68, "growth_for_these_energies": {"favours_the_defect": "most", "chemical_potentials_from_elements_at_0_K_eV": {"As": -0.14}, "in_equilibrium_with": ["solid As₄Se₄ from the Materials Project"]}, "opposite_growth": {"chemical_potentials_from_elements_at_0_K_eV": {"As": -0.14}, "in_equilibrium_with": ["solid AsSe₂ from Alexandria"], "adds_to_formation_energy_eV": 0.01}}, "ground_state": {"method": "r²SCAN+rVV10", "program": "our DFT code", "energy_above_hull_meV_per_atom": 34, "magnetic_order": "none"}, "notes_on_the_results": {"notes": ["The perfect crystal gains by a distortion that a defect or a carrier set off in another calculation, so it is probably unstable at 0 K, and these numbers are for the undistorted form.", "Aligned by the mean electrostatic potential, HSE06's valence-band top lies 0.16 eV below r²SCAN+rVV10's, and its conduction-band bottom 0.23 eV above r²SCAN+rVV10's, whose gap is 0.89 eV with the supercell's settings. Unless it is said below, a deep level stays put while those edges move, so its depth changes by that edge's shift.", "The level (+3/+1) takes more than one electron at once (negative U), and there the charge +2 lies 0.39 eV higher by a hydrogen-like estimate.", "At a charge of +3, it has 5 Se at 2.54 to 2.85 Å and 1 As at 2.55 Å, and one As atom has moved 0.8 Å away from it. At a charge of +1, it has 2 Se at 2.43 Å and 1 As at 2.46 Å, and one As atom has moved 1.0 Å away from it.", "From its element at 0 K, whatever else that would form, it costs 0.13 eV less.", "At a charge of +3 and +1 at least one starting structure didn't settle, or rearranged the whole cell, and is left out. No run was made at a negative charge, since the search stops where PBEsol shows no level of the defect's own for more electrons, so such a state isn't ruled out. The search stops at a charge of +3, though the defect has more electrons to lose. So a level may be missing, and the formation energy too high where the Fermi level is low.", "No charge more negative than +1 was calculated. The defect may rearrange again to take more carriers, so which of those are stable isn't known.", "These numbers aren't settled, and are only for information. With the Fermi level at the valence-band top, the formation energy came out at 1.77 eV at a charge of 0. Counted from the valence-band top, the runs put the level (+1/0) at 1.27 eV.", "With the Fermi level less than 0.41 eV above the valence-band top its energy is below zero, so it would form until it had pushed the Fermi level back.", "The remaining notes are on the crystal's structure and ground state.", "The crystal lies 34 meV per atom above another structure of this formula, a measured one (COD 9011471) in space group P2_1/c, whose strongest bonds, judged by their lengths, form layers.", "At its size, the gap in r²SCAN+rVV10 is typically 20 to 40% too narrow, by our tests, and can be under half the real one."]}, "run_times": {"this_property": ["Our DFT code, r²SCAN single point, 2 runs (20 atoms): 15 s (16 k-points) and 38 s (90 k-points) on 4 vCPUs (AMD EPYC).", "Our DFT code, r²SCAN single point with band energies, 3 runs (20 atoms, 48 k-points): from 15 s (bands at 15 k-points) to 61 s (bands at 89 k-points) on 16 vCPUs, summing to 93 s.", "Our DFT code, r²SCAN single point with band energies (20 atoms, 48 k-points, bands at 4 k-points): 29 s on 4 vCPUs (AMD EPYC).", "Our DFT code, HSE06 single point with band energies (20 atoms, 32 k-points, bands at 4 k-points): 4.0 min on 32 vCPUs (AMD EPYC).", "Our DFT code, r²SCAN DFPT Γ-point phonons, permittivity and Born charges with their ground state (20 atoms, 48 k-points, 400-point k-mesh for the field's response in a reduced basis): 48 min on 16 vCPUs (AMD EPYC).", "Our DFT code, r²SCAN DFPT permittivity and Born charges with their ground state (20 atoms, 180 k-points, further k-points of its own for the field's response): 6.8 min on 16 vCPUs (AMD EPYC).", "Our DFT code, r²SCAN DFPT Γ-point phonons with their ground state (20 atoms, 180 k-points): 4.2 min on 16 vCPUs (AMD EPYC).", "pydefect, finite-size charge corrections, 16 runs: 2 to 5 s each on 4 vCPUs (Intel Xeon), summing to 49 s.", "Its runs, timed or not, include those on the perfect crystal, and any on an element, but not those behind its hull of competing phases."]}}